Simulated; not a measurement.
{"formula": "KTaSe3", "space_group": "P6_3mc", "property": "optical response and colour of a metal", "method": {"name": "r²SCAN+rVV10", "program": "dft", "known_error": "In our tests on 21 metals, its reflectance near 633 nm missed the measured one by 4 percentage points in the median, but by 19 to 28 in copper, TiN and AuAl₂, and in an earlier test by 38 in VN."}, "notes": ["The spectrum is that of independent particles, without local fields or spin–orbit coupling. The free electrons' damping isn't calculated, but taken as 0.1 eV. The transitions between bands are smeared by 0.1 eV, and their lifetimes, which would smooth peaks and dips, are left out.", "A reflectance is a flat surface's at normal incidence, and the colour is that of its mirror reflection in daylight. They and ε are means over polarisations. The film is free-standing and has that mean ε, and the sunlight is AM1.5G. The sphere is far smaller than the wavelength, and a value for a range is a mean over photon energy. The dip is the lowest clear local minimum from 390 to 750 nm, and its place is only rough."], "caution": "Some of these results are doubtful; see the notes after them.", "values": {"unscreened_plasma_energy_of_free_electrons_eV": null, "polarisation_of_plasmon_and_onset": "none, as they are those of the mean ε", "lowest_plasmon_eV": null, "interband_onset_eV": 0.47, "reflectance_percent": {"450 nm": 32, "550 nm": 43, "633 nm": 38, "650 nm": 37}, "permittivity_at_633_nm": {"ε1": 14, "ε2": 8.9}, "dip_in_reflectance": {"wavelength_nm": 400, "reflectance_percent": 18}, "interband_ε2": {"0.5 eV": 1.4, "0.75 eV": 3.4, "1 eV": 4.2, "1.25 eV": 2.8, "1.5 eV": 3.9, "2 eV": 10, "3 eV": 3.8, "5 eV": 5.4}, "colour_CIELAB": {"L*": 70, "a*": -6, "b*": 12, "C*": 14}, "sunlight_absorbed_by_an_opaque_piece_percent": 68, "daylight_through_a_10_nm_film_percent": 34, "width_of_hyperbolic_range_eV": 0.0, "absorption_of_a_small_sphere_in_water_um2_per_um3": {"400 to 700 nm": 18, "700 to 1350 nm": 2.6}, "mean_interband_ε2_from_800_to_2500_nm": 3.3}, "structure": {"cell": {"a": 7.238, "c": 6.094}, "sites": [["K", "2b", "1/3", "2/3", 0], ["Ta", "2a", 0, 0, 0.201], ["Se", "6c", 0.167, 0.833, 0.4899]], "relaxed_in": "r²SCAN+rVV10", "starting_structure": "a calculated one, made by putting other elements into a structure from the Materials Project or the Crystallography Open Database and relaxing it with the learned potential PET-OMat"}, "ground_state": {"method": "r²SCAN+rVV10", "program": "dft", "energy_above_hull_meV_per_atom": 21, "magnetic_order": "none"}, "notes_on_the_results": {"notes": ["In this method it is a semimetal, whose few free carriers depend on how the Fermi level is smeared. Their plasma energy comes out about 0.9 eV (0.9 across c and 0.7 along c), which is too rough to count as a value, and the plasmon gets none either.", "Up to 8 eV, the mean ε₂ of the transitions between bands has local peaks of 4.4 at 0.9 eV, 15 at 2.2 eV, 6.2 at 4.6 eV and 5.8 at 6.4 eV. It first reaches 1 at 0.47 eV.", "Between 0.5 and 5 eV, a small sphere of it in water absorbs with its most prominent peak at 2.88 eV, where its cross-section for each volume is 31 μm² per μm³ and ε is −0.91 + 6.5i for the polarisation that absorbs most. By 5 eV that cross-section has risen further, to 44. The sphere's plasmon needs ε₁ near −3.5 and a small ε₂.", "From 4.64 eV to 5.16 eV, ε₁ is negative for one polarisation and positive for another, and that is the widest of several such stretches. But to count as hyperbolic it has to be larger in size than ε₂ in both, and no such range is 0.05 eV wide. Within that stretch it comes nearest at 5.08 eV, where ε is 4.4 + 5.8i across c and −0.29 + 4.9i along c.", "The remaining notes are on the crystal's structure and ground state.", "The crystal lies 21 meV per atom above another structure of this formula, one from our own calculations in space group Pnma.", "The ground state's bands, in r²SCAN+rVV10, touch or overlap only slightly, and that functional can close a real gap."]}, "run_times": {"this_property": ["r²SCAN+rVV10 single point with independent-particle optics (10 atoms, 252 k-points, 156 bands, k·p interpolation between the k-points): 2.6 min on 4 vCPUs (Intel Xeon)."]}}